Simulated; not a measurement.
{"formula": "Ba2Cu2Te4O11Br2", "space_group": "P-1", "property": "band gap", "method": {"name": "HSE06, without phonons or spin–orbit coupling, but for the values that name the coupling", "program": "dft", "known_error": "In our tests on nine magnetic oxides of copper, HSE06's gap was always wider than the measured one, by 1.4 eV on average."}, "notes": ["Excitations within a partly filled d shell can absorb light far below this gap.", "That is with the moments along c, and is only an estimate, since a magnet's band edges may be other states in the two methods.", "Coordinates of k are in the reciprocal axes of the conventional cell.", "The remaining notes are on the crystal's structure and ground state.", "r²SCAN can choose the wrong magnetic order, or give one to a crystal that really has none."], "values": {"band_gap_eV": 2.99, "gap_type": "direct", "valence_top_at": "zone-boundary point k = (0, 0, 0.5)", "conduction_bottom_at": "zone-boundary point k = (0, 0, 0.5)", "least_direct_gap_eV": 2.99, "band_gap_with_spin_orbit_eV": 2.96, "sizes_of_the_largest_moments_within_atomic_spheres_μB": {"Cu": 0.75}}, "structure": {"cell": {"a": 9.292, "b": 9.295, "c": 9.557, "alpha": 99.55, "beta": 99.48, "gamma": 108.4}, "sites": [["Ba", "2i", 0.232, 0.482, 0.431], ["Ba", "2i", 0.2652, 0.0176, 0.5699], ["Cu", "2i", 0.0498, 0.2996, 0.6976], ["Cu", "2i", 0.4519, 0.2021, 0.3039], ["Te", "2i", 0.0431, 0.0674, 0.2165], ["Te", "2i", 0.2036, 0.6955, 0.7988], ["Te", "2i", 0.3152, 0.793, 0.2134], ["Te", "2i", 0.4438, 0.4587, 0.8044], ["Br", "2i", 0.1114, 0.3582, 0.0511], ["Br", "2i", 0.3309, 0.0839, 0.9503], ["O", "2i", 0.0076, 0.077, 0.6654], ["O", "2i", 0.0384, 0.7987, 0.6759], ["O", "2i", 0.0722, 0.5065, 0.6662], ["O", "2i", 0.1722, 0.7392, 0.3302], ["O", "2i", 0.2455, 0.1766, 0.3364], ["O", "2i", 0.2587, 0.322, 0.672], ["O", "2i", 0.3255, 0.7605, 0.6652], ["O", "2i", 0.3459, 0.5994, 0.8874], ["O", "2i", 0.4265, 0.9936, 0.3314], ["O", "2i", 0.4491, 0.7078, 0.3124], ["O", "2i", 0.4872, 0.4239, 0.33]], "relaxed_in": "r²SCAN", "starting_structure": "a calculated one from the Materials Project"}, "ground_state": {"method": "r²SCAN", "program": "dft", "energy_above_hull_meV_per_atom": 0, "band_gap_eV": 1.42, "band_gap_with_spin_orbit_eV": 1.39, "magnetic_order": "ferrimagnetic"}, "notes_on_the_results": {"notes": ["Both edges belong to the spin of the positive moments.", "The valence bands are as high at Γ, to within 0.01 eV.", "The gap with spin–orbit coupling is HSE06's, less the 0.03 eV that the coupling takes from the gap in r²SCAN on this structure.", "The remaining notes are on the crystal's structure and ground state.", "Its opposed Cu moments are equal, as in an antiferromagnet, and it counts as ferrimagnetic only because no symmetry relates their sites."]}, "run_times": {"this_property": ["HSE06 single point with band energies (42 atoms, 8 k-points, bands at 6 k-points, spin-polarised): 86 s on 32 vCPUs (AMD EPYC)."]}}